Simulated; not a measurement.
{"formula": "CrGeTe4", "space_group": "Imma", "property": "Bader charges", "method": {"name": "r²SCAN+rVV10, with Bader's analysis of the density", "program": "our DFT code", "known_error": "In our tests on over 100 crystals, our DFT code's and VASP's mean charges of an element differed by 0.01 e in the median, and by about 0.3 e at most, in perchlorates, where our DFT code's match a calculation with all the electrons."}, "notes": ["Sites are numbered by element in the order of the structure's list, and are given only where an element's atoms differ by 0.05 e or more.", "A Bader charge is not an oxidation state: in a salt it's usually smaller, and in an alloy it also counts how the atoms share the space.", "Our own script averages the atoms' charges, and gives any maximum of the density on a bond between two like atoms of a non-metal or metalloid to those atoms.", "Electrons between the atoms, as in an electride, count as an atom's unless the density has a maximum there.", "The values leave out spin–orbit coupling.", "The remaining notes are on the crystal's structure and ground state.", "r²SCAN+rVV10 can give a metal moments that are too large, or that the real one lacks, and can choose the wrong order."], "caution": "The crystal's structure or ground state is in some doubt; see the notes after the results.", "structure": {"cell": {"a": 7.597, "b": 7.798, "c": 11.232}, "sites": [["Cr", "4c", 0.25, 0.25, 0.25], ["Ge", "4a", 0, 0, 0], ["Te", "8h", 0, 0.0049, 0.2481], ["Te", "8i", 0.2318, 0.25, 0.4888]], "relaxed_in": "r²SCAN+rVV10", "starting_structure": "a calculated one from the Alexandria database"}, "values": {"mean_charges_e": {"Cr": 0.95, "Ge": 0.42, "Te": -0.34}, "charges_of_unlike_sites_e": {"Te1": -0.38, "Te2": -0.3}, "mean_basin_volumes_Å3": {"Cr": 11.8, "Ge": 17.4, "Te": 34.3}}, "ground_state": {"method": "r²SCAN+rVV10", "program": "our DFT code", "energy_above_hull_meV_per_atom": 106, "magnetic_order": "ferromagnetic", "kind_of_order_is_decided_in_this_method": false}, "notes_on_the_results": {"notes": ["The remaining notes are on the crystal's structure and ground state.", "The magnetic order is undecided, since the lowest states are too close to rank with confidence."]}, "run_times": {"this_property": ["Our DFT code, r²SCAN+rVV10 single point with Bader charges (12 atoms, 320 k-points, spin-polarised): 83 s on 16 vCPUs (Intel Xeon)."]}}